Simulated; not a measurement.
{"formula": "MgRuAl11", "space_group": "C2/m", "property": "optical response and colour of a metal", "method": {"name": "r²SCAN", "program": "dft", "known_error": "In our tests on 21 metals, its reflectance near 633 nm missed the measured one by 4 percentage points in the median, but by 19 to 28 in copper, TiN and AuAl₂, and in an earlier test by 38 in VN."}, "notes": ["The spectrum is that of independent particles, without local fields or spin–orbit coupling. The free electrons' damping isn't calculated, but taken as 0.1 eV. The transitions between bands are smeared by 0.1 eV, and their lifetimes, which would smooth peaks and dips, are left out.", "A reflectance is a flat surface's at normal incidence, and the colour is that of its mirror reflection in daylight. They and ε are means over polarisations. The film is free-standing and has that mean ε, and the sunlight is AM1.5G. The sphere is far smaller than the wavelength, and a value for a range is a mean over photon energy.", "The lowest plasmon is taken as the first energy at which ε₁ rises through zero with an ε₂ under 2, or under 5 if that zero is sharp. The strongest peak of energy loss can lie far higher. Over 8 eV ε₁ often grazes zero, so the plasmon can be many eV wide, and another zero could have counted. Its energy hasn't been tested against measurement."], "values": {"unscreened_plasma_energy_of_free_electrons_eV": 5.36, "least_unscreened_plasma_energy_over_polarisations_eV": 4.5, "polarisation_of_plasmon_and_onset": "in the direction in which the crystal conducts best", "lowest_plasmon_eV": 16.36, "interband_onset_eV": null, "reflectance_percent": {"450 nm": 72, "550 nm": 73, "633 nm": 73, "650 nm": 73}, "permittivity_at_633_nm": {"ε1": -18, "ε2": 36}, "interband_ε2": {"0.5 eV": 149, "0.75 eV": 91, "1 eV": 73, "1.25 eV": 59, "1.5 eV": 45, "2 eV": 35, "3 eV": 18, "5 eV": 4.7}, "plasmonic_quality_−ε1/ε2_at_633_nm": 0.51, "colour_CIELAB": {"L*": 88, "a*": 0, "b*": 0, "C*": 0}, "sunlight_absorbed_by_an_opaque_piece_percent": 25, "daylight_through_a_10_nm_film_percent": 11, "width_of_hyperbolic_range_eV": 0.0, "absorption_of_a_small_sphere_in_water_um2_per_um3": {"400 to 700 nm": 7.7, "700 to 1350 nm": 2.4}, "mean_interband_ε2_from_800_to_2500_nm": 77}, "structure": {"cell": {"a": 5.196, "b": 12.853, "c": 6.833, "beta": 110.5}, "sites": [["Mg", "2a", 0, 0, 0], ["Ru", "2d", 0, 0.5, 0.5], ["Al", "2c", 0, 0, 0.5], ["Al", "4e", 0.25, 0.25, 0], ["Al", "8j", 0.1012, 0.3943, 0.2165], ["Al", "8j", 0.1834, 0.1718, 0.3581]], "relaxed_in": "r²SCAN", "starting_structure": "a calculated one from the Alexandria database"}, "ground_state": {"method": "r²SCAN", "program": "dft", "energy_above_hull_meV_per_atom": 80, "magnetic_order": "none"}, "notes_on_the_results": {"notes": ["The free electrons' plasma energy is 5.36 eV (5.8 at 5° from c, 5.7 nearly perpendicular to the bc plane and 4.5 along b). The plasmon is given for light polarised in the direction in which the crystal conducts best. With the transitions between bands, the lowest plasmon lies at 16.36 eV, where that polarisation's ε₁ rises through zero and ε₂, with the free electrons' part, is 0.17.", "For light polarised in the direction in which the crystal conducts best, the ε₂ of the transitions between bands is already over 1 at 0.3 eV, the lowest energy that is looked at, so no onset is given. A clear window, in which it stays under 1 just above the plasmon, is looked for only where the plasmon lies under 5 eV.", "At 633 nm, depending on the polarisation, the reflectance runs from 70 to 76%, a contrast of 6 points.", "The absorption of a small sphere of it in water has no strong, clear peak between 0.5 and 5 eV, but rises to 55 μm² per μm³ by 5 eV. The sphere's plasmon needs ε₁ near −3.5 and a small ε₂."]}, "run_times": {"this_property": ["r²SCAN single point with independent-particle optics (13 atoms, 320 k-points, 102 bands, k·p interpolation between the k-points): 34 s on 16 vCPUs (AMD EPYC)."]}}